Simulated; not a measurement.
{"formula": "Mg2ScSbO6", "space_group": "R3", "property": "Pockels effect", "method": {"name": "r²SCAN perturbation theory for χ⁽²⁾, the Raman tensors, the Born charges and the vibrations at Γ, in a clamped cell at 0 K and at low optical frequency", "program": "The DFT code, with our own scripts for combining those by Veithen, Gonze and Ghosez's formula", "known_error": "In our tests on ten bulk crystals with gaps over 1.5 eV in r²SCAN, a main entry was typically 16% from the measured one and 0.6 to 1.3 times it, but three or four times off against films of AlN and GaN, and other entries were rougher."}, "notes": ["r is in Voigt's notation, with x along a and z along c. Symmetry gives the entries that aren't listed, and all change sign in the inverted crystal.", "Each largest value is over all polarisations of the light and directions of the field. The field's sense, which isn't given, is the one that makes r positive, and its parts' signs follow that.", "A field E changes the refractive index n by −n³rE/2.", "The values leave out spin–orbit coupling.", "The remaining notes are on the crystal's structure and ground state.", "The gap in r²SCAN is typically 20 to 30% too narrow, by our tests."], "values": {"largest_r_pm_per_V": 3.8, "largest_n3r_pm_per_V": 26.4, "largest_n3r_over_the_permittivity_along_the_field_pm_per_V": 1.95, "of_the_largest_r": {"light_polarised": "along c", "field": "along c", "electrons_part_pm_per_V": 1.27, "ions_part_pm_per_V": 2.53, "clamped_permittivity_along_the_field": 13.5, "vibrations_that_give_most": [{"frequency_cm-1": 288, "part_pm_per_V": 0.98, "kinetic_energy": "52% on O, 28% on Sc and 13% on Sb"}, {"frequency_cm-1": 602, "part_pm_per_V": 0.43, "kinetic_energy": "95% on O"}, {"frequency_cm-1": 221, "part_pm_per_V": 0.39, "kinetic_energy": "48% on Mg, 29% on Sc and 19% on Sb"}]}, "r_pm_per_V": {"r33": 3.8, "r13": -1.7, "r22": -1.33, "r11": 0.65, "r51": -0.41, "r41": 0.4}, "electrons_parts_pm_per_V": {"r33": 1.27, "r13": -0.29, "r22": -0.59, "r11": 0.18, "r51": -0.29, "r41": 0.0}, "ions_parts_pm_per_V": {"r33": 2.53, "r13": -1.41, "r22": -0.74, "r11": 0.47, "r51": -0.12, "r41": 0.4}, "refractive_indices_for_light_polarised": {"across c": 1.922, "along c": 1.909}}, "structure": {"cell": {"a": 5.205, "c": 14.033}, "sites": [["Mg", "3a", 0, 0, 0], ["Mg", "3a", 0, 0, 0.4952], ["Sc", "3a", 0, 0, 0.2098], ["Sb", "3a", 0, 0, 0.7025], ["O", "9b", 0.0339, 0.3464, 0.7706], ["O", "9b", 0.041, 0.6709, 0.275]], "relaxed_in": "r²SCAN", "starting_structure": "a calculated one from the Alexandria database"}, "ground_state": {"method": "r²SCAN", "program": "dft", "energy_above_hull_meV_per_atom": 0, "magnetic_order": "none"}, "notes_on_the_results": {"notes": ["The electrons' response keeps r²SCAN's own gap, which is about 4.7 eV on its k-mesh, though a mesh can miss the band edges. The cell is clamped, as above its acoustic resonances, so the part that a piezoelectric strain adds is left out.", "The product n³r is largest for about the same light and field as r.", "The ratio of n³r to the clamped permittivity along the field is largest for about the same light and field as r."]}, "run_times": {"this_property": ["r²SCAN DFPT Raman tensors and χ⁽²⁾ with their ground state (10 atoms, 3×3×3 k-mesh, 4×4×4 k-mesh for the density and further k-points of its own for the field's response): 38 s on 16 vCPUs (AMD EPYC).", "r²SCAN DFPT Γ-point phonons, permittivity and Born charges with their ground state (10 atoms, 98 k-points, further k-points of its own for the field's response): 5 s on one H100 GPU.", "Together these used 10 vCPU-minutes and 5 s of an H100."]}}